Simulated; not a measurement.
{"reaction": "[RuF(H₂O)₅]³⁺ + e⁻ ⇌ [RuF(H₂O)₅]²⁺", "what": "Reduction of Ru(IV) with 1 × fluoride, at a net charge of +3, to Ru(III), with no proton", "ligand": {"name": "fluoride", "as_a_neutral_molecule": "HF", "SMILES_without_its_movable_protons,_and_with_its_donors_numbered": "[F-:1]"}, "about": "An equilibrium in water at 25 °C and infinite dilution, of the sort that decides what wet etches, cleans and polishes dissolve and keep in solution. A complex here has one central atom, and is given in its lowest form found, with whatever number of bound waters that has. Ions and ligands are crossed to fill series, so many of these species would really precipitate, polymerise or react further, or form too slowly to be seen, and none of that is considered.", "series": ["Reduction of M(IV) with 1 × fluoride, at a net charge of +3, to M(III), with no proton", "Reduction of Ru(IV) with 1 × L, at a net charge of +3, to Ru(III), with no proton", "Reduction of Ru(IV) with n × fluoride, at a net charge of +3, to Ru(III), with no proton", "Reduction of Ru(IV) with 1 × fluoride, at a net charge of q, to Ru(III), with no proton"], "method": {"solvent": "There are two models of the water, both inside a continuum. The fuller one gives each solute 12 explicit outer waters, beyond any that are bound to its centre. The other has no outer waters. The continuum has no hydrogen bonds, and hydrates small or highly charged ions too weakly, so without outer waters a reaction that neutralises charge is often too favourable by many powers of ten.", "structures": "The learned potential OrbMol-v2, with a cheap continuum and corrections from DFT, searched the number of bound waters, the donors, the protons' places, the shape and the conformation. The lowest forms were then relaxed in B3LYP-D4 by PySCF, in C-PCM water with SMD's radii, with def2-SVP on H to F, def2-TZVP on heavier atoms (less the main groups' f functions), and diffuse functions on N, chalcogens and halogens. They were ranked by their free energy in ωB97M-V, the main method, less 8 kJ/mol for each bound water, which is our estimate of its gain from outer waters. The lowest was given outer waters, as were any close second and any likely form with one or two more bound waters, which may last only among outer ones. The lowest of those was then taken, by that method and the potential's vibrations, or by DFT's own where those were in doubt. It's used in every method. The model with no outer waters uses the form from which that cluster was begun, which needn't be its own lowest. Except under its clusters, a species is described below as it is with no outer waters.", "outer_waters": "The learned potential searched about 250 arrangements of the outer waters on that form, and B3LYP-D4 relaxed the whole of the likeliest cluster in which the solute keeps its protons and ligands. Its vibrations are from one-sided differences of DFT's forces, less the potential's estimate of their anharmonic error. A solute X has the chemical potential of X(H₂O)₁₂, less that of (H₂O)₁₂ at a twelfth of the liquid's concentration. One minimum so stands for the liquid's many arrangements. Bound waters may come off as it relaxes, which leaves more than 12 outer ones, and those further ones are subtracted at water's own chemical potential. The solute's conformation isn't searched again among the waters, so it may keep an inner hydrogen bond that they would really open. A free ligand, or an ion with only water's ligands, usually has the mean of two or three independent searches. Any CCSD(T) value with outer waters is ωB97M-V's, plus what CCSD(T) changes in the reaction without them, in which each proton is for this counted as H₃O⁺ less H₂O. There is none if a species has another form among the waters.", "free_energies": "All methods share the terms for nuclear motion: a rigid rotor with B3LYP-D4's unscaled harmonic vibrations, from differences of its forces, with Grimme's free-rotor entropy for modes under about 100 cm⁻¹. Small imaginary wavenumbers, which waters' nearly free turns often give, count as real. The terms include the spin's multiplicity and the symmetry number, which for a complex and its clusters is that of its donors on the nearest ideal polyhedron, halved if it's chiral and its ligand isn't. A linear complex has the whole molecule's, if that is larger. Other forms, conformers and orbital degeneracy aren't counted. Solutes are at 1 mol/L, and water is the pure liquid.", "energies": "Final energies are single points by PySCF, in the def2-TZVPD basis with density fitting, in SMD's continuum of water at 25 °C, with SMD18's radii for Br and I and at least 2 Å for each metal. Elements past Kr have def2's scalar-relativistic core potentials, and there is no other relativity, no spin–orbit coupling and no counterpoise correction. The second continuum is C-PCM, with 1.2 times the van der Waals radii (1.32 Å for H, and at least 2.4 Å for metals) and no surface tensions. The values in a vacuum are on the same structures. There most ions with two or more negative charges don't bind their last electrons, which only the basis holds in. Open shells are unrestricted. Several fillings of the centre's open shell were tried where its levels lie close.", "water": "With outer waters, a water molecule's chemical potential is the step from (H₂O)₁₂ to (H₂O)₁₃, by the means of about 16 searches of each. Without them, it's that of one molecule in the continuum, at 55.34 mol/L.", "protons": "With outer waters, the proton's chemical potential is calculated, as the step from (H₂O)₁₂ to H⁺(H₂O)₁₂. Without them it isn't calculated: its hydration free energy is −1112.5 kJ/mol, which Tissandier and colleagues derived from measurements (as given by Kelly, Cramer and Truhlar, J. Phys. Chem. B 111, 408).", "electrons": "The electron is at the standard hydrogen electrode, with H₂ gas at 1 bar calculated in the same method.", "properties": "Charges, spins and Wiberg's bond orders are of ωB97M-V's orbitals in SMD, in intrinsic atomic orbitals that are built on the free atoms' Hartree–Fock orbitals. The frontier levels are that calculation's too, where the lowest empty one is often a diffuse state, and the dipole is about the centre of mass.", "tests": "Of 464 species that were searched again with twice the starts, 13 came out over 14 kJ/mol lower with outer waters, which is 2.5 powers of ten in a constant, and 13 as much higher. The largest fall was 25 kJ/mol. Of 925 searches of outer waters on ions that had several, 1 ended over 25 kJ/mol above their middle one, or the lower of two. Such a stray is left out, but wouldn't be noticed in a complex with a ligand, which nearly always has only one. In 189 reactions with no outer waters, ωB97M-V/def2-QZVPPD was 2.9 kJ/mol from the main method on average (4.2% of their free energies' mean size). In 189 reactions with no outer waters, ωB97M-V by Psi4 was 0.9 kJ/mol from the main method on average (1.3% of their free energies' mean size).", "runs": "The runs below include those on rival forms, whose warnings needn't apply to the forms that are used."}, "results": [{"model": "with 12 outer waters", "equation": "[RuF(H₂O)₅]³⁺ + e⁻ ⇌ [RuF(H₂O)₅]²⁺", "known_error": "Against 76 potentials that were measured, or follow from measured constants, ωB97M-V's values with 12 outer waters were 0.20 V off on average (34% of their mean size), with a mean error of +0.12. The other methods' average misses were: PBE0-D3(BJ) 0.19, r²SCAN-D4 0.31, CCSD(T) 0.08 (on 12). Between like-charged cases that differ only in the ion or the ligand, the 104 changes were off by 35% of their measured mean size, and 96% of the 83 of 0.2 V or more had the right sign. Within one oxidation state, the 46 changes were off by 14% of their measured mean size, and 100% of the 35 of 0.2 V or more had the right sign. The check of ωB97M-V, whose marks were 0.3 V, 50% and 85%, was passed. For the 11 with this case's charges, the mean error was +0.10, with a standard deviation of 0.11. Too few have this ion or this ligand to give an error for those.", "scatter": "Independent searches of one solute's outer waters scatter by about 6 kJ/mol, which here is a standard deviation of about 0.08 in the value.", "standard potential against the hydrogen electrode, in V": {"ωB97M-V": 1.61, "PBE0-D3(BJ)": 1.21, "r²SCAN-D4": 0.74}, "agreement": "The 3 methods agree in sign, and span 0.87, or 54% of ωB97M-V's value. They share the structures and the model of the water, whose errors aren't in that spread."}, {"model": "with no outer waters", "equation": "[RuF(H₂O)₅]³⁺ + e⁻ ⇌ [RuF(H₂O)₅]²⁺", "known_error": "Against 76 potentials that were measured, or follow from measured constants, ωB97M-V's values with no outer waters were 0.47 V off on average (83% of their mean size), with a mean error of +0.43. The other methods' average misses were: PBE0-D3(BJ) 0.36, r²SCAN-D4 0.27, LC-ωPBE-D3(BJ) 0.44, CCSD(T) 0.29 (on 12). Between like-charged cases that differ only in the ion or the ligand, the 104 changes were off by 29% of their measured mean size, and 99% of the 83 of 0.2 V or more had the right sign. Within one oxidation state, the 46 changes were off by 18% of their measured mean size, and 100% of the 35 of 0.2 V or more had the right sign. The check of ωB97M-V, whose marks were 0.3 V, 50% and 85%, was missed. For the 11 with this case's charges, the mean error was +0.71, with a standard deviation of 0.29. Too few have this ion or this ligand to give an error for those.", "standard potential against the hydrogen electrode, in V": {"ωB97M-V": 2.71, "PBE0-D3(BJ)": 2.26, "r²SCAN-D4": 1.86, "LC-ωPBE-D3(BJ)": 2.42}, "agreement": "The 4 methods agree in sign, and span 0.85, or 31% of ωB97M-V's value. They share the structures and the model of the water, whose errors aren't in that spread.", "in_another_continuum": {"ωB97M-V in C-PCM": 3.55}}], "free_energy's_parts_kJ_per_mol, with H₂ as the reductant": {"ωB97M-V energy in a vacuum": -245.8, "ωB97M-V SMD solvation": 1132.0, "the protons' cited hydration": -1112.5, "B3LYP-D4 nuclear motion, with spin and symmetry": -34.7, "total with no outer waters": -261.0, "ωB97M-V change to the model with outer waters": 106.0, "total with 12 outer waters": -155.0}, "species": [{"species": "[RuF(H₂O)₅]³⁺", "spin": "triplet", "spins_tried": ["triplet", "singlet"], "ωB97M-V_⟨S²⟩": 2.007, "coordination_number": 6, "shape": "octahedral", "opposite_each_other": ["F and H₂O", "H₂O and H₂O", "H₂O and H₂O"], "bonds_to_the_centre": [{"donor": "F", "B3LYP-D4_lengths_Å": [1.833], "ωB97M-V_bond_orders": [0.79]}, {"donor": "H₂O", "B3LYP-D4_lengths_Å": [2.0, 2.002, 2.013, 2.015, 2.027], "ωB97M-V_bond_orders": [0.46, 0.46, 0.44, 0.44, 0.41]}], "ωB97M-V_charges_e": {"Ru": 1.85, "F": -0.43, "H₂O, on average": 0.32}, "ωB97M-V_spin_on_the_centre": 1.65, "most_positive_proton": {"on": "O", "ωB97M-V_charge_e": 0.475, "B3LYP-D4_bond_length_Å": 0.978}, "ωB97M-V_levels_eV": {"highest filled": -12.676, "lowest empty": -3.456}, "ωB97M-V_dipole_D": 14.68, "ωB97M-V_SMD_solvation_energy_kJ_per_mol": -2167.9, "B3LYP-D4_zero_point_energy_kJ_per_mol": 355.6, "symmetry_number": 4, "searched": {"relaxations by the learned potential": 264, "constitutions ranked by DFT": 12, "forms that DFT began to relax": 12}, "other_forms": [{"form": "[RuF(H₂O)₅]³⁺", "spin": "singlet", "shape": "octahedral", "donors": {"F": 1, "H₂O": 5}, "free_energy_above_it_with_no_outer_waters_kJ_per_mol": {"ωB97M-V": 70.4, "PBE0-D3(BJ)": 80.9, "r²SCAN-D4": 80.8, "LC-ωPBE-D3(BJ)": 84.5}}], "B3LYP-D4_harmonic_wavenumbers_cm⁻¹": "159 183 187 197 199 218 222 230 244 253 302 345 351 363 394 403 428 457 470 542 547 571 588 636 654 863 867 1026 1040 1166 1600 1619 1712 1722 1798 3640 3643 3650 3655 3664 3721 3725 3730 3732 3735", "B3LYP-D4_atoms_Å": "Ru 0.000 0.000 0.000; F 0.429 -1.052 -1.438; O -0.473 1.177 1.581; O -1.880 -0.687 -0.001; O -0.542 1.487 -1.244; O 0.539 -1.492 1.243; O 1.859 0.734 0.073; H 0.258 1.457 2.169; H -1.224 0.899 2.144; H -2.182 -1.285 0.712; H -2.616 -0.092 -0.249; H -1.482 1.754 -1.264; H 0.005 2.297 -1.266; H -0.151 -1.884 1.814; H 1.346 -1.377 1.783; H 2.022 1.670 -0.162; H 2.453 0.486 0.809", "its_clusters_with_outer_waters": [{"hydrogen_bonds_given_to_the_outer_waters": 10, "hydrogen_bonds_taken_from_them": 0, "ωB97M-V_charge_on_them_e": 1.21, "B3LYP-D4_bonds_to_the_centre_Å": {"F": [1.878], "H₂O": [1.947, 2.01, 2.015, 2.026, 2.032]}, "ωB97M-V_chemical_potential_less_that_with_no_outer_waters_kJ_per_mol": -177.7}], "the_first_cluster's_B3LYP-D4_atoms_Å": "Ru 0.000 0.000 0.000; F 0.604 -1.704 -0.511; O -0.634 1.759 0.544; O -1.868 -0.717 0.235; O -0.408 0.430 -1.921; O 0.445 -0.443 1.932; O 1.880 0.727 -0.209; H -0.071 2.406 1.109; H -1.509 2.162 0.119; H -2.408 -0.384 1.067; H -2.450 -0.524 -0.550; H -1.373 0.318 -2.140; H -0.146 1.379 -2.286; H -0.259 -0.355 2.643; H 1.250 0.063 2.260; H 2.045 1.557 -0.766; H 2.317 0.893 0.679; O 4.753 0.986 3.758; H 4.638 1.153 4.707; H 5.437 1.617 3.481; O -3.053 0.311 -1.901; H -3.184 1.213 -1.521; H -3.790 0.119 -2.500; O 0.149 2.682 -2.879; H -0.498 3.367 -2.593; H 1.008 2.919 -2.454; O -1.751 4.588 -2.080; H -1.379 5.384 -1.667; H -2.297 4.917 -2.813; O -3.260 0.062 2.185; H -3.601 0.976 2.055; H -2.639 0.099 2.948; O -2.728 2.620 -0.494; H -2.528 3.446 -0.997; H -3.368 2.814 0.233; O -1.206 -0.133 3.979; H -0.908 0.616 4.521; H -1.234 -0.894 4.582; O 0.814 3.309 1.962; H 0.332 3.795 2.649; H 1.274 3.990 1.407; O 2.171 4.976 0.304; H 2.981 5.353 0.684; H 1.682 5.734 -0.058; O 2.478 1.139 2.306; H 2.043 2.014 2.410; H 3.304 1.120 2.853; O 2.449 2.929 -1.480; H 3.318 2.937 -1.911; H 2.433 3.696 -0.855; O -4.307 2.626 1.710; H -5.273 2.617 1.612; H -4.130 3.286 2.400"}, {"species": "[RuF(H₂O)₅]²⁺", "spin": "doublet", "spins_tried": ["doublet"], "ωB97M-V_⟨S²⟩": 0.752, "coordination_number": 6, "shape": "octahedral", "opposite_each_other": ["F and H₂O", "H₂O and H₂O", "H₂O and H₂O"], "bonds_to_the_centre": [{"donor": "F", "B3LYP-D4_lengths_Å": [1.927], "ωB97M-V_bond_orders": [0.55]}, {"donor": "H₂O", "B3LYP-D4_lengths_Å": [2.039, 2.04, 2.062, 2.091, 2.094], "ωB97M-V_bond_orders": [0.39, 0.39, 0.35, 0.34, 0.33]}], "ωB97M-V_charges_e": {"Ru": 1.47, "F": -0.62, "H₂O, on average": 0.23}, "ωB97M-V_spin_on_the_centre": 0.9, "most_positive_proton": {"on": "O", "ωB97M-V_charge_e": 0.455, "B3LYP-D4_bond_length_Å": 0.974}, "ωB97M-V_levels_eV": {"highest filled": -10.021, "lowest empty": -1.236}, "ωB97M-V_dipole_D": 13.14, "ωB97M-V_SMD_solvation_energy_kJ_per_mol": -1035.8, "B3LYP-D4_zero_point_energy_kJ_per_mol": 342.5, "symmetry_number": 4, "searched": {"relaxations by the learned potential": 396, "constitutions ranked by DFT": 9, "forms that DFT began to relax": 10}, "B3LYP-D4_harmonic_wavenumbers_cm⁻¹": "85 122 138 147 161 169 175 190 195 197 204 214 232 237 385 427 431 436 439 474 514 531 552 614 628 758 778 790 817 839 1588 1590 1596 1601 1608 3694 3699 3704 3709 3711 3773 3774 3775 3778 3784", "B3LYP-D4_atoms_Å": "Ru 0.000 0.000 0.000; F 0.040 1.657 -0.983; O 1.775 -0.595 -0.938; O 1.028 0.889 1.520; O -1.031 -0.878 -1.526; O -0.057 -1.779 1.042; O -1.825 0.566 0.850; H 2.372 0.144 -1.155; H 0.778 -2.264 1.173; H 0.556 1.022 2.363; H -0.585 -1.602 -2.003; H -2.128 1.435 0.528; H -0.542 -1.802 1.886; H -1.943 -1.166 -1.339; H 1.912 0.536 1.730; H -1.807 0.640 1.821; H 2.312 -1.226 -0.427", "its_clusters_with_outer_waters": [{"hydrogen_bonds_given_to_the_outer_waters": 10, "hydrogen_bonds_taken_from_them": 2, "ωB97M-V_charge_on_them_e": 0.78, "B3LYP-D4_bonds_to_the_centre_Å": {"F": [1.979], "H₂O": [2.029, 2.031, 2.043, 2.093, 2.126]}, "ωB97M-V_chemical_potential_less_that_with_no_outer_waters_kJ_per_mol": -78.7}], "the_first_cluster's_B3LYP-D4_atoms_Å": "Ru 0.000 0.000 0.000; F -0.006 1.504 -1.287; O 1.497 -1.021 -1.112; O 1.423 0.937 1.101; O -1.454 -0.921 -1.078; O -0.017 -1.559 1.320; O -1.534 0.963 1.049; H 2.246 -0.424 -1.422; H 0.874 -1.963 1.470; H 1.207 1.250 2.023; H -1.134 -1.648 -1.682; H -1.298 1.901 1.303; H -0.490 -1.347 2.177; H -2.272 -1.220 -0.574; H 2.357 0.581 1.089; H -1.687 0.484 1.905; H 1.933 -1.675 -0.515; O -3.647 -1.609 0.191; H -3.656 -1.890 1.135; H -4.168 -2.276 -0.281; O -0.173 -2.572 -2.715; H 0.622 -2.156 -2.319; H -0.116 -3.510 -2.475; O -3.764 -2.290 2.901; H -4.623 -2.049 3.283; H -3.642 -3.226 3.127; O 0.895 1.953 3.500; H 1.668 2.364 3.917; H 0.439 1.444 4.213; O 3.889 -0.039 0.906; H 3.988 0.178 -0.056; H 4.617 0.400 1.371; O -1.588 -0.657 3.188; H -2.385 -1.224 3.289; H -1.304 -0.327 4.070; O 2.197 2.894 -1.775; H 1.345 2.441 -1.560; H 2.391 3.447 -1.004; O -0.860 3.389 1.925; H -0.186 3.038 2.552; H -0.359 3.912 1.280; O -0.478 0.508 5.410; H 0.052 -0.054 5.998; H -1.038 1.037 6.001; O 5.043 0.077 -3.955; H 4.792 -0.734 -4.424; H 5.990 -0.030 -3.773; O 3.539 0.534 -1.702; H 3.165 1.449 -1.779; H 4.082 0.368 -2.509; O 2.509 -2.386 1.047; H 2.965 -3.232 1.172; H 3.180 -1.674 1.164"}], "run_times": ["a search by a learned potential (OrbMol-v2, with a cheap continuum), with single points and forces by B3LYP-D4 in C-PCM water in PySCF, 3 runs (17 to 20 atoms): 176 to 228 s each on 8 vCPUs (AMD EPYC).", "relaxation of the likeliest forms by B3LYP-D4 in C-PCM water, in PySCF, 5 runs (17 to 20 atoms): 268 to 825 s each on 8 vCPUs (AMD EPYC, Intel Xeon).", "a search by a learned potential (OrbMol-v2, with a cheap continuum), with single points by B3LYP-D4 in C-PCM water in PySCF, 3 runs (3 to 17 atoms): 18 to 152 s each on 8 vCPUs (AMD EPYC).", "relaxation of the likeliest forms by B3LYP-D4 in C-PCM water, in PySCF (3 atoms): 17 s on 4 vCPUs (AMD EPYC).", "vibrations by B3LYP-D4 in C-PCM water, in PySCF, 2 runs (2 to 3 atoms): 5 to 7 s each on 4 vCPUs (AMD EPYC).", "def2-TZVPD single points in PySCF, in four functionals in SMD water, and in ωB97M-V also in C-PCM and a vacuum, 13 runs (2 to 20 atoms): 5 to 711 s each on 4 vCPUs (AMD EPYC, Intel Xeon).", "vibrations by B3LYP-D4 in C-PCM water, in PySCF, 4 runs (17 atoms): 168 to 292 s each on 16 vCPUs (AMD EPYC, Intel Xeon).", "a search of outer waters by a learned potential (OrbMol-v2, with a cheap continuum), 2 runs (53 atoms): 890 to 928 s each on 32 vCPUs (AMD EPYC, Intel Xeon).", "relaxation with outer waters by B3LYP-D4 in C-PCM water, in PySCF, 2 runs (53 atoms): 1,074 to 1,792 s each on 16 vCPUs (Intel Xeon).", "vibrations with outer waters by B3LYP-D4 in C-PCM water, in PySCF, 6 runs (53 atoms): 1,279 to 1,966 s each on 32 vCPUs (AMD EPYC, Intel Xeon).", "def2-TZVPD single points in PySCF, in three functionals in SMD water, 2 runs (53 atoms): 1,653 to 1,822 s each on 16 vCPUs (AMD EPYC, Intel Xeon).", "relaxation by B3LYP-D4 in C-PCM water, in PySCF (2 atoms): 17 s on 4 vCPUs (AMD EPYC)."]}